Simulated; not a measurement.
{"formula": "CaMn2AsO4", "space_group": "C2", "property": "magnetic ordering temperature, exchange couplings and magnons", "method": {"name": "r²SCAN+U (U = 1.7 eV on Mn) fit to collinear orders' energies, with a classical Monte Carlo", "program": "The DFT code and UppASD 6.0.2", "known_error": "On oxides and fluorides with a U it was mostly too low, and came within a quarter of the measured ordering temperature for 7 of 9 in our first test but only 1 of 11 in a second, where it gave 0.1 to 2 times the measured one, and it was far too high for a ferromagnetic iodide."}, "notes": ["These values belong to the calculated collinear order, which may well not be the real one, and another order would have others.", "The couplings are from the energies of collinear orders, with the relaxed crystal held. 23 runs were made, in cells of up to 64 atoms. The k-meshes have 12 to 24 points.", "The model leaves out anisotropy, which can hold a collinear order against a small gain.", "The Curie–Weiss temperature is much rougher than an ordering temperature, and can have the wrong sign where couplings compete.", "A coupling's neighbours are the number of such pairs that an atom of its first site has, on average.", "With the same couplings, quantum spins S would have mean-field and Curie–Weiss temperatures (S + 1)/S times as large as these classical ones.", "With a U the couplings and magnons may still be too strong. Classical spins order too low, which can hide that in the temperature.", "An element's sites are numbered as they come in the structure.", "The remaining notes are on the crystal's structure and ground state.", "In our tests on oxides, the gap in r²SCAN with a U missed measured ones by 0.5 eV on average, and was about as often too wide as too narrow.", "r²SCAN+U can choose the wrong magnetic order, or give one to a crystal that really has none."], "caution": "The crystal's structure or ground state is in some doubt; see the notes after the results.", "values": {"neel_temperature_K": null, "mean_field_temperature_K": null, "curie_weiss_temperature_K": -382, "model_keeps_the_order": false, "magnon_bandwidth_meV": null, "mean_spins_with_what_they_induce_μB": {"Mn1": 5.0, "Mn2": 5.0}, "chief_couplings": [{"pair": "Mn2–Mn2", "distance_Å": 2.67, "neighbours": 1, "spins": "opposed", "J_meV": -67.7}, {"pair": "Mn2–Mn2", "distance_Å": 4.61, "neighbours": 1, "spins": "parallel", "J_meV": -4.2}, {"pair": "Mn1–Mn2", "distance_Å": 3.17, "neighbours": 1, "spins": "parallel", "J_meV": -20.8}, {"pair": "Mn1–Mn2", "distance_Å": 3.52, "neighbours": 1, "spins": "parallel", "J_meV": -15.5}, {"pair": "Mn1–Mn2", "distance_Å": 3.62, "neighbours": 1, "spins": "parallel", "J_meV": -15.1}, {"pair": "Mn1–Mn2", "distance_Å": 3.62, "neighbours": 1, "spins": "opposed", "J_meV": -7.0}, {"pair": "Mn1–Mn2", "distance_Å": 4.98, "neighbours": 1, "spins": "opposed", "J_meV": -4.3}]}, "structure": {"cell": {"a": 8.637, "b": 9.743, "c": 6.27, "beta": 124.81}, "sites": [["Ca", "4c", 0.2487, 0, 0.2832], ["Mn", "4c", 0.015, 0.7111, 0.2637], ["Mn", "4c", 0.1886, 0.4126, 0.1507], ["As", "4c", 0.0657, 0.2055, 0.7442], ["O", "4c", 0.017, 0.4942, 0.2564], ["O", "4c", 0.086, 0.0237, 0.816], ["O", "4c", 0.1962, 0.7319, 0.6656], ["O", "4c", 0.1988, 0.7602, 0.1517]], "relaxed_in": "r²SCAN+U (U = 1.7 eV on Mn)", "starting_structure": "a calculated one from the Alexandria database"}, "ground_state": {"method": "r²SCAN+U", "program": "dft", "energy_above_hull_meV_per_atom": 174, "magnetic_order": "antiferromagnetic"}, "notes_on_the_results": {"notes": ["They are fitted to E = −Σ J e·e over pairs of unit vectors, so a positive J favours parallel spins. There are 16 couplings, out to 6.2 Å, which take in those of longer bonds. Of the couplings, 9 are too small to tell from none, and taken as none. The fit misses the energies by 2.4 meV per spin, where those energies span 89 meV per spin. With only 7 of the couplings it misses by 3.6, so the others may be standing in for something else, and the results are rough. One of the orders lies 39 meV per spin below the calculated order.", "All of one atom's couplings add up to: Mn1 −40.1, Mn2 +23.4 meV. In such a sum each counts as positive where it favours this order. In the model, parallel spins lie 45 meV per spin above this order, with the structure held.", "Cooled in UppASD, the model ends in a spiral or canted state, 42 meV per spin below this order. In that state the Mn1–Mn2 pairs at 3.17 Å that are parallel in this order have a mean cosine of −0.99, and the Mn1–Mn2 pairs at 3.62 Å that are parallel in this order have a mean cosine of −1.00.", "In a classical Monte Carlo (UppASD) the cooled state orders at 92 K, against 330 K in mean field. Since that state isn't the collinear order that was calculated, neither of its temperatures is given as a value.", "The remaining notes are on the crystal's structure and ground state.", "The crystal's relaxation began in space group C2/c with 16 atoms in the primitive cell, and didn't keep that symmetry.", "Against the structure on which the magnetic orders were first compared, the lowest one's relaxation strains the crystal by up to 5.4% and shifts atoms by up to 0.87 Å."]}, "run_times": {"this_property": ["r²SCAN+U single point, 23 runs (spin-polarised): from 15 s (32 atoms, 24 k-points) to 47 s (64 atoms, 12 k-points) on 16 vCPUs (AMD EPYC), summing to 11 min.", "UppASD, classical Heisenberg Monte Carlo temperature scan with the model's ground state (8 spins and 24 couplings per cell, supercells of some thousands of spins): 45 s on 16 vCPUs (AMD EPYC).", "Together these used 3.2 vCPU-hours."]}}